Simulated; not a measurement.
{"kind": "a ferroelectric domain wall's energy and its barrier to moving", "material": "MgTe", "phase": "wurtzite (P6₃mc), whose non-polar parent has flat hexagonal layers. That phase is assumed, and needn't be the stable one, nor switch in practice", "condition": "a bulk crystal strained across its polar axis, by +3% in both directions, with c relaxed, as in a film", "wall": "180° wall on (11-20), the armchair inversion boundary", "method": "Plane-wave PAW DFT at 0 K, with no applied field and no zero-point energy, in our DFT code, whose builds are named with the runs below. The main method is r²SCAN+rVV10, on whose forces the structures were relaxed. The periodic cell has 60 sites and two walls, and is 35 Å long. Its first two vectors are the single domain's, and its third was free, under that domain's own stress, so that the energies are enthalpies. The two domains were joined at a plane and relaxed, from 3 starts. The learned potential PET-MAD then relaxed 15 shaken or shifted copies of one wall, and DFT tried 1 of the other forms that it found. The step is a climbing elastic band of 7 images, on which one wall moves by 2.35 Å to its next like place, everywhere at once. PET-MAD relaxed 4 starting paths, and DFT 1 of them, with steps that the potential proposed. All that was done again in r²SCAN and PBEsol, each from its own relaxed crystal. The values in LDA and HSE06 are single points on the main method's structures, stretched to each one's own lattice, which tend to agree better than separate relaxations would. VASP 6.6.1 repeated the main method's points, with its own PAW potentials at 600 eV, and a roughly converged run put another spin state of one structure 3.3 eV higher. Our DFT code's energies are on a 3×3×1 k-mesh through Γ, where the relaxations had it shifted, at a cutoff of 300 eV. Its search for lower electronic states was on for each of those points, which were closed shells, without spin. A real wall moves far more easily, by small nuclei and with the help of heat.", "numerical_checks": "In a few early wurtzites and PbTiO₃, VASP's wall energies and barriers on the same structures lay within 3% of these. In 19 walls a search three times as wide changed no energy by over 0.1%, and lowered no barrier by over 3.4 mJ/m² (7%). In short cells of 17 wurtzites and PbTiO₃ the RPA's wall energies lay 3 to 14% over r²SCAN's, and its barriers within 9%. In AgI, CuI and CuBr its energies were 25 to 290% higher, and its barriers up to 41%. In nine fluorites its energies lay within 3%, but for the Pbca wall's, which were about 10 mJ/m² (35 to 71%) lower, and its barriers were up to 54% higher. In longer cells GaN's values moved by under 1%, and the energy and barrier of PbTiO₃'s 90° wall by 1.5 and 11%.", "series": ["The 180° wall on (11-20), the armchair inversion boundary, in bulk MgTe that is strained across its polar axis, changing the biaxial strain"], "lab_check": "No measured barrier or binding energy was found, nor any directly measured wall energy, so those are unchecked. The main method met five of six marks on walls' structure and gap, which were set beforehand. At GaN's (10-10) wall one domain's Ga layers lie 7.5 pm along c from the other's N layers, against a measured 8 ± 1 (7% less), and the wall expands by 4.7 pm, against 0 ± 4, which is the miss (1.7% of the planes' spacing; Labat et al., doi:10.1021/acsnano.5b03857). That plane is lower than (11-20), as is seen. The gap there is unchanged within 0.4%, where luminescence suggests a fall of 0.55% (arXiv:1607.04036). That met its mark only barely, so small changes of a gap shouldn't be trusted. In GaN with 31% Sc, the steps between facing columns are 2% larger for the metals, and 15% smaller for N, than those imaged in a film that its authors modelled at that share (arXiv:2312.08645).", "wall_energy_mJ_per_m2": {"r²SCAN+rVV10": 63.2, "r²SCAN": 57.1, "PBEsol": 55.3, "LDA": 62.2, "HSE06": 55.1, "r²SCAN+rVV10 in VASP": 63.3}, "barrier_to_one_step_mJ_per_m2": {"r²SCAN+rVV10": 66.4, "r²SCAN": 67.2, "PBEsol": 59.0, "LDA": 62.3, "HSE06": 65.0, "r²SCAN+rVV10 in VASP": 65.7}, "agreement": "The methods agree on the sign of the wall's energy, and span 13% of the largest value. The methods agree on the sign of the barrier, and span 12% of the largest value.", "frame": "The wall lies in the xy plane, with the domain A above it and B below, and a step moves it upwards, so that B grows. From the non-polar parent, A's cations are shifted against its anions towards +x, and B's towards −x, and at a 90° wall both towards +z as well. A row is a line of atoms along x.", "in_r²SCAN+rVV10": {"single_domain": {"lattice_Å": {"a": 4.694, "c": 7.239}, "tensile_stress_GPa": {"a": 1.9, "c": 0.0}, "change_of_polarisation_as_the_wall_passes_by_Berry_phases_µC_per_cm2": 80.0}, "expansion_across_the_wall_pm": 8, "offset_of_A's_cation_lattice_from_B's_along_x_and_y_pm": [122, 0], "rows_across_the_wall": {"columns": "element, height above the wall (Å), shift along x (Å) from the middle of its three anions in the basal plane and the two along c", "rows": ["Mg -8.2 -0.815", "Mg -8.2 -0.815", "Mg -5.9 -0.817", "Mg -5.9 -0.817", "Mg -3.5 -0.808", "Mg -3.5 -0.808", "Mg -1.2 -0.735", "Mg -1.2 -0.734", "Mg 1.2 0.734", "Mg 1.2 0.734", "Mg 3.5 0.808", "Mg 3.5 0.808", "Mg 5.9 0.817", "Mg 5.9 0.817", "Mg 8.2 0.815", "Mg 8.2 0.815"]}, "bonds_and_charges": {"about": "An ion's neighbours are the counter-ions within 1.27 times the mean of its three shortest bonds.", "in_a_domain": {"Mg": {"ions_by_number_of_neighbours": {"4": 2}, "shortest_mean_longest_bond_Å": [2.804, 2.824, 2.831], "least_and_most_Bader_charge": [1.61, 1.61]}, "Te": {"least_and_most_Bader_charge": [-1.61, -1.61]}}, "within_2.9_Å_of_the_wall": {"Mg": {"ions_by_number_of_neighbours": {"4": 4}, "shortest_mean_longest_bond_Å": [2.813, 2.827, 2.844], "least_and_most_Bader_charge": [1.61, 1.61]}, "Te": {"least_and_most_Bader_charge": [-1.61, -1.61]}}, "the_same_at_the_top_of_the_step": {"Mg": {"ions_by_number_of_neighbours": {"3": 1, "4": 5}, "shortest_mean_longest_bond_Å": [2.783, 2.818, 2.852], "least_and_most_Bader_charge": [1.61, 1.61]}, "Te": {"least_and_most_Bader_charge": [-1.61, -1.6]}}}, "step": {"wall's_area_in_the_cell_Å2": 58.9, "images'_energies_meV": [0, 121, 243, 166, 79, 167, 243, 122, 0], "share_of_the_step's_dipole_by_formal_charges": [0.0, 0.11, 0.27, 0.4, 0.5, 0.6, 0.73, 0.89, 1.0], "furthest_move": "Mg, by 1.23 Å", "order": "The cell's 2 moving rows go one after another.", "field_that_would_tilt_every_image_below_the_start_to_first_order_MV_per_cm": 16.0}}, "in_r²SCAN": {"lattice_Å": {"a": 4.714, "c": 7.273}, "tensile_stress_GPa": {"a": 1.8, "c": 0.0}, "change_of_polarisation_as_the_wall_passes_by_Berry_phases_µC_per_cm2": 79.7}, "in_PBEsol": {"lattice_Å": {"a": 4.698, "c": 7.198}, "tensile_stress_GPa": {"a": 1.6, "c": 0.0}, "change_of_polarisation_as_the_wall_passes_by_Berry_phases_µC_per_cm2": 79.3}, "band_edges": {"about": "On the k-mesh, with the potentials lined up in the middles of the domains.", "r²SCAN+rVV10": {"gap_of_a_single_domain_eV": 2.794, "gap_of_the_cell_with_walls_eV": 2.758, "shifts_of_its_valence_and_conduction_edges_eV": [0.04, 0.01]}, "HSE06": {"gap_of_a_single_domain_eV": 2.947, "gap_of_the_cell_with_walls_eV": 2.913, "shifts_of_its_valence_and_conduction_edges_eV": [0.04, 0.01]}}, "structure_in_r²SCAN+rVV10": {"about": "The atoms within 5.5 Å of the plane where the domains were joined, in Å.", "cell": [[7.239, 0.0, 0.0], [0.0, 8.131, 0.0], [0.0, 4.065, 35.374]], "atoms": ["Mg -0.702 6.659 -3.554", "Mg 2.917 1.203 -3.554", "Te 0.114 1.232 -3.561", "Te 3.733 6.630 -3.561", "Mg -0.720 2.610 -1.240", "Mg 2.900 5.252 -1.240", "Te 0.076 5.308 -1.202", "Te 3.695 2.554 -1.202", "Mg 0.529 6.675 1.249", "Mg 4.149 1.186 1.249", "Te -0.266 1.242 1.211", "Te 3.353 6.620 1.211", "Mg 0.512 2.593 3.563", "Mg 4.131 5.268 3.563", "Te -0.304 5.297 3.571", "Te 3.315 2.564 3.571"]}, "run_times": ["r²SCAN+rVV10 relaxation of the unit cell in our DFT code, with starts or steps proposed by the learned potential PET-MAD, and its Berry phases, 2 runs (4 atoms): 27 to 52 s each on 8 vCPUs (AMD EPYC, Intel Xeon).", "r²SCAN+rVV10 relaxations and elastic bands of a clean wall in our DFT code, with starts or steps proposed by the learned potential PET-MAD (60 atoms): 446 s on 16 vCPUs (AMD EPYC).", "r²SCAN+rVV10 single points in our DFT code, with a search for lower electronic states (60 atoms): 46 s on 16 vCPUs (AMD EPYC).", "LDA relaxation of the unit cell in our DFT code, with starts or steps proposed by the learned potential PET-MAD, and its Berry phases, 2 runs (4 atoms): 20 to 67 s each on 8 vCPUs (AMD EPYC, Intel Xeon).", "LDA single points in our DFT code, with a search for lower electronic states (60 atoms): 30 s on 16 vCPUs (AMD EPYC).", "HSE06 relaxation of the unit cell in our DFT code, with starts or steps proposed by the learned potential PET-MAD, 2 runs (4 atoms): 80 to 129 s each on 8 vCPUs (Intel Xeon).", "HSE06 single points in our DFT code, with a search for lower electronic states (60 atoms): 1,419 s on 16 vCPUs (Intel Xeon).", "r²SCAN relaxation of the unit cell in our DFT code, with starts or steps proposed by the learned potential PET-MAD, and its Berry phases, 2 runs (4 atoms): 24 to 26 s each on 8 vCPUs (AMD EPYC).", "r²SCAN relaxations and elastic bands of a clean wall in our DFT code, with starts or steps proposed by the learned potential PET-MAD (60 atoms): 504 s on 16 vCPUs (AMD EPYC).", "r²SCAN single points in our DFT code, with a search for lower electronic states (60 atoms): 36 s on 16 vCPUs (AMD EPYC).", "PBEsol relaxation of the unit cell in our DFT code, with starts or steps proposed by the learned potential PET-MAD, and its Berry phases, 2 runs (4 atoms): 16 to 33 s each on 8 vCPUs (AMD EPYC, Intel Xeon).", "PBEsol relaxations and elastic bands of a clean wall in our DFT code, with starts or steps proposed by the learned potential PET-MAD (60 atoms): 1,386 s on 16 vCPUs (Intel Xeon).", "PBEsol single points in our DFT code, with a search for lower electronic states (60 atoms): 136 s on 16 vCPUs (Intel Xeon)."]}